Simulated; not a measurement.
{"material": "amorphous SiO₂/largely crystalline HfO₂ with an oxide layer of 75% P and 25% Nd", "family": "dipole layers between amorphous silica and largely crystalline hafnia", "design": {"dopant": "P", "codopant": "Nd", "share": 25}, "added_cations_1e14_per_cm2": {"Nd": 1.81, "P": 5.44}, "method": "Learned potentials made this structure. NEP89 quenched the two films, and PET-MAD relaxed them, and then, with every mass set to 25 u, melted the middle of the stack at 5000 K, held it at 3200 K for 4.5 ps, cooled it to 1400 K in 9 ps and then to 100 K, and relaxed it. r²SCAN in our DFT code at 500 eV (PAW, Γ point, dipole correction) then relaxed it for up to 12 steps, towards 0.12 eV/Å. Atoms tagged 0 stayed where the potentials put them, and those tagged 2 moved as one body. The undoped stacks' and crystalline oxides' values were calculated beforehand in our DFT code, with the same PAW files. A threshold shift is the vacuum step of a blank, which is the same stack with a layer of HfO₂, less this stack's. The learned potential is poor for open 4f shells, so it melted La in place of Nd, and only the DFT relaxation tells the two apart. There Nd is trivalent, with its 4f electrons held in the core, so their levels are left out of the gap. In trials with P alone, no chain of bonds joined the silica to the hafnia in 3 of 16 cells. The shift of such a cell is that of two separate faces with the oxide between them, and not of a bonded gate stack.", "check_against_measurements": "This method missed its check: for six elements, differences between mean shifts were 0.32 V off, where 0.25 was allowed and predicting no change gives 0.44. That supports a large change's direction, and not its size. The other quantities are unchecked. No measured shift was compared for Nd. No measured shift was compared for P.", "limits": "There is no silicon channel, gate metal or fixed charge, and the layer was put at the interface by hand. The potentials have no explicit long-range electrostatics. PET-MAD's energies favour large dipoles more than r²SCAN's do, so it probably exaggerates differences between layers. The slab's free faces can set its gap. The melt's height is fixed by an assumed volume for each oxide, which the added thickness mostly repeats.", "note": "This is one small glass. Its step scatters from glass to glass by 0.6 to 1.2 V, depending on the layer, so only the mean of many is a prediction. A state's shares are as our DFT code divides it among the atoms, and another division would give other shares.", "caution": "Some of these results are doubtful; see the notes after them.", "zero_of_the_shifts": "The blank only adds HfO₂ to HfO₂, which should shift nothing, yet its vacuum step lies 0.26 ± 0.05 V from that of the stack with no layer, for an unknown cause. So the zero of these shifts is unsure by about that much, and those from the blank were mostly more negative than the measured ones.", "threshold_shift_of_all_cells_V": {"mean": -0.706, "standard_error": 0.099, "cells": 126, "mean_from_the_stack_with_no_layer": -0.432}, "r2SCAN": {"vacuum_step_hafnia_less_silica_eV": -1.676, "slab_gap_eV": 4.131, "highest_filled_state_shares": {"O": 0.95, "Si": 0.03, "Hf": 0.01, "P": 0.0, "Nd": 0.01}, "lowest_empty_state_shares": {"O": 0.39, "Si": 0.0, "Hf": 0.6, "P": 0.01, "Nd": 0.0}, "threshold_shift_V": 0.05, "largest_force_left_eV_per_angstrom": 0.063, "dopants": {"Nd": {"effective_coordination_number": 4.47, "oxygen_bond_angstrom": 2.321, "share_of_its_oxygens_on_Si": 0.3, "share_of_its_oxygens_on_Hf": 0.3}, "P": {"effective_coordination_number": 3.93, "oxygen_bond_angstrom": 1.54, "share_of_its_oxygens_on_Si": 0.12, "share_of_its_oxygens_on_Hf": 0.71}}, "Si_O_Si_bridges": 44, "oxygens_on_one_Si": 8, "O_O_bonds": 0}, "structure_from_the_learned_potentials": {"cell_angstrom": [10.5, 10.5, 30.0], "elements": "O Si O O O O O O O O O O O Si Si Si O O Si Si O O O O Si Si O Si Si O Si O Si O O O O Si O Si Si O O O Si O O O O O Si O O O O O O O Si O Si O Si O O Si Si Si Si O O O O Hf O O O Hf O O O Hf O O Hf O O Hf Hf O O Hf O O O O Hf O O O O Hf Hf O Hf O Hf Hf O Hf O O O Hf O O Hf O O Hf O O O Hf Hf O Hf O O O O Hf Hf O O Hf O O O O O Hf O O P O O Nd O O O Nd P O O O O P O O O P O O O O O O P P", "tags": "10011000111011110011001000001110011011000111110101101001111000011100110012112122211122112221111112212122222121121222112122112111221221122111222111111111111111111111111111", "positions_angstrom": [[7.54, 9.328, 12.036], [8.002, 7.991, 5.972], [7.133, 3.147, 7.343], [8.044, 6.461, 9.377], [1.302, 8.093, 9.852], [8.863, 3.274, 5.436], [6.727, 7.056, 5.586], [1.797, 2.548, 8.422], [9.748, 6.189, 13.944], [7.336, 5.605, 12.623], [4.606, 5.488, 12.647], [3.029, 1.208, 6.508], [10.372, 9.576, 11.72], [5.988, 9.915, 12.024], [9.832, 2.943, 11.905], [2.991, 5.94, 12.315], [7.755, 9.486, 5.311], [6.931, 1.698, 5.087], [5.974, 5.115, 11.849], [0.291, 9.351, 10.13], [6.109, 5.636, 7.719], [7.339, 0.576, 7.447], [0.105, 2.54, 10.531], [2.779, 5.827, 8.324], [5.842, 5.8, 6.132], [6.678, 1.872, 8.214], [9.803, 2.257, 7.891], [6.895, 0.259, 5.888], [4.787, 8.892, 9.31], [2.238, 5.016, 13.367], [8.952, 5.856, 12.527], [10.271, 7.116, 8.104], [10.006, 3.238, 6.573], [10.493, 0.753, 15.609], [6.026, 3.518, 11.718], [5.298, 10.439, 5.89], [5.796, 5.721, 10.365], [6.864, 2.193, 11.372], [10.113, 4.796, 7.019], [2.876, 5.554, 6.724], [8.895, 7.682, 8.762], [6.999, 1.983, 9.769], [8.367, 2.298, 11.911], [5.335, 9.786, 10.525], [9.038, 8.773, 12.271], [10.471, 2.382, 13.293], [8.03, 8.326, 7.557], [2.422, 5.766, 10.798], [1.516, 6.285, 6.139], [5.018, 9.319, 13.141], [0.097, 2.209, 14.898], [4.183, 9.732, 8.056], [6.142, 1.017, 12.174], [0.881, 2.665, 5.924], [4.234, 6.1, 6.001], [9.292, 8.94, 9.647], [2.941, 7.515, 12.574], [3.72, 7.83, 9.822], [2.456, 6.879, 9.617], [3.01, 3.944, 6.531], [10.464, 6.344, 6.68], [6.355, 4.455, 5.316], [4.367, 0.51, 7.094], [9.169, 7.238, 11.717], [0.656, 0.269, 9.382], [6.445, 6.418, 9.077], [2.219, 2.569, 6.843], [7.271, 3.165, 5.731], [0.435, 1.885, 9.075], [5.992, 7.939, 8.864], [9.401, 7.14, 5.674], [5.075, 1.674, 7.996], [7.396, 1.995, 21.328], [9.184, 10.028, 24.485], [5.679, 6.425, 18.868], [3.699, 4.371, 20.682], [5.684, 8.564, 23.092], [9.232, 5.267, 20.737], [2.184, 0.787, 22.906], [2.185, 3.312, 23.094], [7.434, 0.821, 24.861], [8.93, 3.298, 17.66], [2.295, 9.236, 19.868], [7.771, 10.041, 20.864], [7.433, 7.445, 23.382], [3.932, 6.072, 24.853], [9.019, 3.43, 19.717], [1.862, 0.455, 20.75], [2.184, 10.029, 24.487], [3.935, 8.88, 24.913], [9.182, 0.781, 22.902], [5.921, 0.739, 20.829], [0.222, 9.114, 17.748], [9.399, 6.794, 19.385], [3.947, 6.929, 21.274], [3.868, 8.051, 15.564], [3.556, 2.869, 19.235], [3.934, 0.822, 24.857], [2.184, 8.562, 23.095], [6.044, 0.186, 16.801], [5.685, 6.038, 22.9], [2.152, 5.8, 20.887], [3.934, 2.197, 23.386], [9.184, 3.307, 23.097], [5.684, 4.781, 24.482], [7.431, 3.631, 24.912], [3.932, 7.448, 23.384], [0.721, 0.438, 17.434], [7.433, 8.879, 24.909], [8.417, 7.13, 17.534], [7.612, 8.613, 18.793], [0.435, 3.628, 24.912], [2.34, 4.115, 18.227], [5.685, 10.03, 24.485], [9.186, 8.558, 23.094], [0.431, 6.07, 24.862], [9.202, 1.415, 20.455], [5.221, 5.052, 16.758], [9.187, 6.031, 22.901], [0.524, 8.336, 19.585], [2.178, 6.036, 22.903], [3.935, 3.631, 24.912], [0.431, 1.913, 21.293], [3.224, 8.833, 13.961], [0.434, 7.442, 23.387], [1.653, 6.418, 18.856], [5.46, 5.572, 20.829], [0.672, 7.288, 21.304], [0.435, 8.878, 24.913], [7.433, 6.072, 24.853], [2.017, 1.483, 19.034], [2.184, 4.78, 24.485], [7.433, 2.194, 23.387], [0.612, 4.629, 21.008], [3.986, 1.534, 20.862], [0.434, 2.193, 23.386], [5.684, 3.314, 23.091], [9.706, 7.36, 16.051], [7.303, 4.97, 21.1], [10.462, 10.162, 20.304], [5.687, 0.788, 22.905], [9.184, 4.779, 24.486], [0.432, 0.819, 24.857], [2.61, 0.583, 16.521], [5.991, 5.124, 18.035], [2.663, 0.347, 14.064], [5.604, 4.056, 19.087], [5.118, 8.559, 17.32], [1.086, 8.004, 14.477], [9.225, 8.627, 13.914], [4.705, 1.988, 17.871], [3.481, 4.536, 15.122], [2.867, 1.345, 15.202], [7.099, 2.519, 17.03], [9.684, 4.565, 11.917], [9.665, 1.475, 18.304], [9.702, 3.192, 15.794], [6.146, 1.456, 17.598], [7.573, 5.133, 17.796], [6.708, 1.171, 19.018], [4.111, 2.184, 15.121], [10.169, 7.569, 14.609], [10.437, 4.835, 17.824], [1.855, 5.701, 16.409], [1.743, 2.519, 15.15], [6.864, 7.52, 16.53], [5.609, 9.303, 20.094], [7.193, 7.576, 21.119], [1.401, 5.283, 17.774], [7.096, 8.802, 20.221]]}, "structure_after_r2SCAN": {"cell_angstrom": [10.5, 10.5, 30.0], "elements": "O Si O O O O O O O O O O O Si Si Si O O Si Si O O O O Si Si O Si Si O Si O Si O O O O Si O Si Si O O O Si O O O O O Si O O O O O O O Si O Si O Si O O Si Si Si Si O O O O Hf O O O Hf O O O Hf O O Hf O O Hf Hf O O Hf O O O O Hf O O O O Hf Hf O Hf O Hf Hf O Hf O O O Hf O O Hf O O Hf O O O Hf Hf O Hf O O O O Hf Hf O O Hf O O O O O Hf O O P O O Nd O O O Nd P O O O O P O O O P O O O O O O P P", "tags": "10011000111011110011001000001110011011000111110101101001111000011100110012112122211122112221111112212122222121121222112122112111221221122111222111111111111111111111111111", "positions_angstrom": [[7.575, 9.427, 11.995], [8.002, 7.991, 5.972], [7.133, 3.147, 7.343], [8.044, 6.46, 9.372], [1.307, 8.106, 9.841], [8.863, 3.274, 5.436], [6.727, 7.056, 5.586], [1.797, 2.548, 8.422], [9.835, 6.274, 13.866], [7.363, 5.695, 12.644], [4.65, 5.459, 12.685], [3.029, 1.208, 6.508], [10.392, 9.634, 11.674], [6.019, 9.99, 11.999], [9.859, 3.023, 11.845], [3.055, 6.011, 12.322], [7.755, 9.486, 5.311], [6.931, 1.698, 5.087], [6.022, 5.173, 11.856], [0.302, 9.373, 10.095], [6.109, 5.636, 7.719], [7.339, 0.576, 7.447], [0.119, 2.594, 10.483], [2.779, 5.827, 8.324], [5.842, 5.8, 6.132], [6.678, 1.872, 8.214], [9.803, 2.257, 7.891], [6.895, 0.259, 5.888], [4.801, 8.906, 9.305], [2.262, 5.154, 13.389], [8.976, 5.935, 12.488], [10.271, 7.116, 8.104], [10.006, 3.238, 6.573], [10.635, 0.96, 15.521], [6.137, 3.592, 11.664], [5.298, 10.439, 5.89], [5.79, 5.81, 10.393], [6.926, 2.239, 11.35], [10.113, 4.796, 7.019], [2.876, 5.554, 6.724], [8.895, 7.682, 8.762], [7.048, 1.999, 9.753], [8.426, 2.308, 11.907], [5.341, 9.8, 10.521], [9.055, 8.852, 12.23], [10.586, 2.526, 13.202], [8.03, 8.326, 7.557], [2.461, 5.812, 10.818], [1.516, 6.285, 6.139], [5.096, 9.418, 13.159], [0.257, 2.404, 14.796], [4.183, 9.732, 8.056], [6.145, 1.094, 12.131], [0.881, 2.665, 5.924], [4.234, 6.1, 6.001], [9.302, 8.961, 9.615], [3.157, 7.583, 12.545], [3.728, 7.842, 9.782], [2.467, 6.891, 9.609], [3.01, 3.944, 6.531], [10.464, 6.344, 6.68], [6.355, 4.455, 5.316], [4.367, 0.51, 7.094], [9.162, 7.316, 11.674], [0.666, 0.286, 9.351], [6.443, 6.439, 9.07], [2.219, 2.569, 6.843], [7.271, 3.165, 5.731], [0.437, 1.894, 9.057], [6.005, 7.961, 8.843], [9.401, 7.14, 5.674], [5.075, 1.674, 7.996], [7.586, 2.206, 21.172], [9.369, 10.247, 24.327], [5.848, 6.74, 18.595], [3.906, 4.647, 20.53], [5.869, 8.783, 22.934], [9.44, 5.504, 20.6], [2.369, 1.006, 22.747], [2.37, 3.531, 22.935], [7.62, 1.04, 24.703], [9.107, 3.554, 17.517], [2.463, 9.48, 19.755], [7.891, 10.232, 20.724], [7.618, 7.665, 23.224], [4.117, 6.291, 24.695], [9.199, 3.682, 19.578], [2.057, 0.717, 20.593], [2.37, 10.248, 24.328], [4.12, 9.099, 24.755], [9.367, 1.0, 22.744], [6.098, 0.985, 20.67], [0.365, 9.335, 17.609], [9.556, 7.039, 19.271], [4.13, 7.197, 21.122], [3.92, 8.342, 15.583], [3.753, 3.149, 19.093], [4.119, 1.041, 24.698], [2.369, 8.781, 22.936], [6.202, 0.468, 16.655], [5.87, 6.257, 22.742], [2.353, 6.037, 20.724], [4.119, 2.416, 23.228], [9.369, 3.526, 22.939], [5.869, 5.0, 24.324], [7.616, 3.85, 24.754], [4.118, 7.667, 23.225], [0.885, 0.66, 17.33], [7.618, 9.099, 24.75], [8.613, 7.354, 17.389], [7.792, 8.867, 18.613], [0.62, 3.848, 24.754], [2.525, 4.365, 18.087], [5.87, 10.249, 24.327], [9.371, 8.778, 22.936], [0.616, 6.289, 24.704], [9.401, 1.682, 20.291], [5.394, 5.301, 16.518], [9.372, 6.25, 22.743], [0.698, 8.592, 19.447], [2.363, 6.255, 22.745], [4.12, 3.85, 24.753], [0.619, 2.164, 21.139], [3.279, 8.955, 13.919], [0.619, 7.661, 23.229], [1.835, 6.674, 18.693], [5.686, 5.905, 20.623], [0.843, 7.52, 21.153], [0.62, 9.097, 24.755], [7.618, 6.292, 24.695], [2.215, 1.737, 18.886], [2.369, 4.999, 24.327], [7.618, 2.413, 23.229], [0.819, 4.862, 20.863], [4.175, 1.814, 20.722], [0.62, 2.413, 23.228], [5.869, 3.533, 22.933], [9.967, 7.467, 15.962], [7.49, 5.236, 20.932], [10.638, 10.432, 20.123], [5.872, 1.007, 22.746], [9.369, 4.998, 24.327], [0.617, 1.038, 24.699], [2.765, 0.786, 16.403], [6.146, 5.413, 17.798], [2.765, 0.496, 13.943], [5.752, 4.385, 18.884], [5.42, 8.835, 17.115], [1.181, 8.129, 14.252], [9.276, 8.7, 13.868], [4.869, 2.313, 17.665], [3.607, 4.616, 15.036], [3.01, 1.504, 15.059], [7.282, 2.784, 16.856], [9.658, 4.638, 11.833], [9.836, 1.737, 18.165], [9.905, 3.429, 15.685], [6.304, 1.75, 17.43], [7.734, 5.388, 17.6], [6.836, 1.489, 18.867], [4.261, 2.329, 14.947], [10.286, 7.662, 14.488], [10.622, 5.084, 17.699], [2.057, 5.905, 16.254], [1.907, 2.698, 15.019], [7.136, 7.775, 16.301], [5.749, 9.58, 19.82], [7.224, 7.799, 20.897], [1.584, 5.531, 17.621], [7.213, 9.042, 20.012]]}, "notes_on_the_results": {"known_limit": "Where our DFT code holds a lanthanide's 4f shell in the core, it uses pslibrary's PAW files with an added f projector. That projector was set by agreement with VASP, so a repeat in VASP isn't wholly independent. "}, "run_times": ["melt and quench of 2 cells with the learned potential PET-MAD, 64 runs (170 atoms): 2,519 to 5,143 s each on 4 vCPUs (AMD EPYC, Intel Xeon).", "r²SCAN relaxation in our DFT code, 127 runs (170 atoms): 147 to 1,183 s each on 16 vCPUs (AMD EPYC, Intel Xeon).", "HSE06 single point in our DFT code, 4 runs (170 atoms): 701 to 963 s each on 16 vCPUs (Intel Xeon).", "r²SCAN relaxation in our DFT code (170 atoms): 905 s on 16 vCPUs (Intel Xeon)."]}